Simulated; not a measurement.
{"step": "Al(CH3)ClF* → Al(CH3)Cl* + F*", "face": "RuAl(110)", "about": "Part of a network of reactions for the thermal atomic layer deposition of RuAl on itself. The slab was cut from the crystal at rev-vdW-DF2's lattice (a = 2.993 Å), and is 6.3 Å thick, with its lowest 50% of atoms held and Al and Ru outermost. In rev-vdW-DF2 its surface energy is 42% above that of the lowest face that was tried, (100), at chemical potentials midway between those of the film's equilibria with its two neighbouring solids. In rev-vdW-DF2's tests of this slab with Cl, CO and an adatom, a finer k-mesh than the energies' moved an energy of adsorption by up to 0.007 eV (0.4%), a wider cell (where the site was the same) by 0.01 eV (0.6%), and more held layers by 0.05 eV (2.7%), where the percentages are of those energies' mean size. The clean slab has no moment in rev-vdW-DF2, but r²SCAN+rVV10 has a magnetic state that is 1 meV an atom lower, which isn't used.", "method": "Plane-wave PAW DFT in our DFT code. rev-vdW-DF2 made the structures and vibrations, from starts that learned potentials proposed, and r²SCAN+rVV10, optB88-vdW and RPBE are single points on those structures. optB88-vdW is close kin to rev-vdW-DF2, so their agreement shows little, and RPBE has no dispersion, so it binds large fragments too weakly. A star marks what is adsorbed. Each fragment is alone in its cell on a clean face, where a film that grows is crowded and rough. Energies are electronic, with no zero-point energy unless they say so. The slab is Al32Ru32, with its lowest 32 atoms held, in a cell of 1.01 nm² by 25 Å, with a dipole correction. Its k-mesh is 2×2 shifted for structures and 3×3 for energies, which are extrapolated from a Gaussian smearing of 0.2 eV. Each energy had a search for lower electronic states. rev-vdW-DF2's also tested for a magnet, and the other methods have spin only where it found one. Wavenumbers are with the slab held still, so by the reduced mass the stretch of a bond to one of its atoms is too low, by up to about half where that atom is much the lighter. Reactants and products are each at their lowest found, and apart, from runs that aren't among those timed here. Free molecules and solids were relaxed in rev-vdW-DF2 too, in cells and meshes of their own, and each method has one cutoff for them and the slab. Atoms count as bonded within 1.22 times the sum of their covalent radii plus 0.1 Å, and hollows of different stacking aren't told apart.", "search": "The learned potential PET-MAD began 18 scans and 40 guesses with the bonds half made, and refined the lowest, which it also tried at 24 other places. Another learned potential climbed from 32 copies of the lowest tops. DFT tried 2 of the lowest paths, and a lower one may exist. Moves between sites and conformers are taken to be faster than the step. One calculator jumped between all these structures, which is the likely cause of any warning on its trajectory's energy.", "known_errors": ["Against 15 barriers of small molecules on Ru, Rh, Ir and NiAl, derived from measurements (three are those of functionals that match molecular beams, one of them RPBE), the mean absolute error was 0.41 eV (46% of the mean size) in rev-vdW-DF2, 0.50 (55%) in r²SCAN+rVV10, 0.35 (39%) in optB88-vdW and 0.16 (18%) in RPBE. On average rev-vdW-DF2 put the 7 from the gas 0.56 eV (77%) too low, the 5 splittings on the surface 0.29 eV (31%) too low and the 3 recombinations 0.28 eV (22%) too high. In rev-vdW-DF2, 29 differences between them of over 0.2 eV (0.87 on average) were 58% off, and 86% had the right sign. So rev-vdW-DF2 missed our pass mark (0.2 eV and 25%, with differences under 50% off and 85% right in sign). RPBE met it. Trends between faces are barely tested. No measured case had a halogen, a precursor or a large ligand, or was on Mo or a silicide.", "In all 26 whole reactions that were checked against tabulated enthalpies (of metal halides, carbonyls and RuO₄), all four methods put the way from the gaseous precursor to the film too far uphill, by a mean 1.6 to 1.9 eV a molecule (47% to 57% of the mean size). Their spread doesn't show this error, and how it's shared among the steps is unknown.", "A random 162 steps were searched again on PET-MAD alone, about three times as hard and from another seed. In rev-vdW-DF2 its top was over 0.1 eV lower (about 14% of a typical barrier) in 24, and that much higher in 11. Only 10 of the lower ones were converged saddles that lead to the products, and those were at most 0.5 eV lower.", "As a test of the program alone, VASP made r²SCAN+rVV10 single points on the same structures for 1099 steps of smaller fragments without spin. Its barriers differed from our DFT code's by a mean 0.004 eV (0.6% of their mean size), and by at most 0.03."], "outcome": "In DFT a rough band between a minimum of the reactants and one of the products showed no saddle above both, so the top is the highest minimum on it.", "top_above_the_reactants_eV": {"rev-vdW-DF2": 0.54, "r²SCAN+rVV10": 0.45, "optB88-vdW": 0.56, "RPBE": 0.58, "range": "0.13 eV, 24% of their mean size (0.11 eV without RPBE)"}, "top_above_the_free_molecule_eV": {"rev-vdW-DF2": -1.41, "r²SCAN+rVV10": -1.76, "optB88-vdW": -1.4, "RPBE": -0.43, "range": "1.33 eV, 106% of their mean size (0.36 eV without RPBE)", "signs": "agree"}, "reaction_energy_eV": {"rev-vdW-DF2": 0.6, "r²SCAN+rVV10": 0.64, "optB88-vdW": 0.63, "RPBE": 0.61, "range": "0.04 eV, 6% of their mean size (0.04 eV without RPBE)", "signs": "agree"}, "rates": {"about": "By transition-state theory, at kT/h over the highest in free energy of the top and the two sides, with no tunnelling, diffusion or count of equivalent paths. Where two fragments meet, a constant is per site, and is to be multiplied by both coverages. The adsorbate's atoms vibrate harmonically on a rigid slab, with imaginary modes and those under 50 cm⁻¹ raised to that, which understates the entropy of what is loosely bound.", "°C": [200, 300, 400], "forward": {"rev-vdW-DF2_zero_point_change_to_the_top_eV": -0.02, "rev-vdW-DF2_prefactor_over_the_top_at_300_°C_per_s": "5.7e+13", "log10_rate_constant_per_s": {"rev-vdW-DF2": [7.6, 8.8, 9.6], "r²SCAN+rVV10": [7.2, 8.4, 9.3], "optB88-vdW": [7.3, 8.5, 9.4], "RPBE": [7.5, 8.7, 9.5], "range": [0.4, 0.4, 0.3], "range_without_RPBE": [0.4, 0.4, 0.3]}}, "backward": "In every method its free energy only falls, so it's at the theory's ceiling of kT/h, about 1e13 per s.", "from_the_gas": {"about": "Of an ideal gas that is trapped at every collision, and then either leaves or takes this step, on 15 sites a nm².", "collisions_per_site_and_s_at_10_Pa": [8200.0, 7500.0, 6900.0], "log10_chance_per_collision": {"rev-vdW-DF2": [0.0, 0.0, 0.0], "r²SCAN+rVV10": [0.0, 0.0, 0.0], "optB88-vdW": [0.0, 0.0, 0.0], "RPBE": [-0.3, -0.7, -0.9], "range": [0.3, 0.7, 0.9], "range_without_RPBE": [0.0, 0.0, 0.0]}}}, "in_rev-vdW-DF2": {"apart": {"Al(CH3)ClF*": "Al to 1 Al and 2 Ru; Cl to 1 Ru; F to 1 Al", "Al(CH3)Cl*": "Al to 2 Al and 2 Ru; Cl to 1 Ru", "F*": "F to 2 Al"}, "along_the_path": {"before": {"eV_against_the_top_on_the_structures_mesh": -0.54, "parting_Al1–F7_Å": 1.82, "bonded": "Al to 1 Al and 2 Ru; Cl to 1 Ru; F to 1 Al"}, "top": {"eV_against_the_top_on_the_structures_mesh": 0.0, "parting_Al1–F7_Å": 3.25, "bonded": "Al to 2 Al and 2 Ru; Cl to 1 Ru; F to 1 Al"}, "after": {"eV_against_the_top_on_the_structures_mesh": 0.0, "parting_Al1–F7_Å": 3.25, "bonded": "Al to 2 Al and 2 Ru; Cl to 1 Ru; F to 1 Al"}}, "at_the_top": {"bonds_to_the_slab_Å": {"Al1–Ru(s)": [2.48, 2.66], "Al1–Al(s)": [2.84, 2.98], "Cl6–Ru(s)": [2.52], "F7–Al(s)": [1.79]}, "own_bonds_Å": {"Al1–C2": 1.96, "C2–H3": 1.1, "C2–H4": 1.1, "C2–H5": 1.1, "Al1–Cl6": 2.29}, "bader_charge_e": -0.3, "bader_charges_e": {"Al1": 1.91, "C2": -0.7, "H3": 0.01, "H4": 0.01, "H5": 0.01, "Cl6": -0.7, "F7": -0.85}, "work_function_eV": {"clean": 4.91, "with_it": 4.98}, "d_band_centre_of_the_bonded_atoms_when_clean_eV": -0.83, "largest_move_of_a_slab_atom_Å": 0.2, "wavenumbers_cm-1": "28 52 58 73 98 119 151 167 187 235 338 430 616 625 670 1153 1388 1396 2935 3015 3030", "structure_Å": "Al1 0.00 0.00 2.05; C2 -0.95 -0.22 3.76; H3 -0.50 -1.02 4.35; H4 -2.01 -0.48 3.58; H5 -0.90 0.71 4.34; Cl6 1.81 1.31 2.55; F7 2.75 -1.62 1.49; Al(s) -1.41 1.29 -0.05; Al(s) 1.89 -1.08 0.02; Ru(s) 1.18 1.40 0.12; Ru(s) -0.64 -1.23 0.00"}}, "notes": ["Another path has a saddle in rev-vdW-DF2, at +0.14 eV from this top.", "No barrier was sought between the gas and its adsorbed state.", "In rev-vdW-DF2, r²SCAN+rVV10, optB88-vdW, RPBE the top lies below the reactants or the products, so the barrier is only the rise to the higher of those."], "run_times": ["a search for a fragment's poses with the learned potential PET-MAD (71 atoms): 473 s on 16 vCPUs (Intel Xeon).", "a search for a step's saddles with the learned potential PET-MAD (71 atoms): 750 s on 16 vCPUs (Intel Xeon).", "rev-vdW-DF2 search for a saddle and its ends in our DFT code, with the learned potential PET-MAD choosing the steps (71 atoms): 1,790 s on 16 vCPUs (Intel Xeon).", "rev-vdW-DF2 relaxation of a slab in our DFT code (64 atoms): 22 s on 16 vCPUs (AMD EPYC).", "rev-vdW-DF2 single point on a slab in our DFT code, with a search for lower electronic states, 3 runs (64 to 71 atoms): 15 to 638 s each on 16 vCPUs (AMD EPYC, Intel Xeon).", "r²SCAN+rVV10 single point on a slab in our DFT code, with a search for lower electronic states, 2 runs (64 to 71 atoms): 106 to 202 s each on 16 vCPUs (AMD EPYC, Intel Xeon).", "optB88-vdW single point on a slab in our DFT code, with a search for lower electronic states, 2 runs (64 to 71 atoms): 29 to 56 s each on 16 vCPUs (AMD EPYC, Intel Xeon).", "RPBE single point on a slab in our DFT code, with a search for lower electronic states, 2 runs (64 to 71 atoms): 24 to 185 s each on 16 vCPUs (AMD EPYC, Intel Xeon).", "searches for saddles and their ends with a learned potential, and not DFT (71 atoms): 15 s on one shared H100.", "rev-vdW-DF2 force constants of an adsorbate by finite differences in our DFT code, 2 runs (71 atoms): 180 to 519 s each on 16 vCPUs (AMD EPYC, Intel Xeon)."]}